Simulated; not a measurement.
{"formula": "BaCr2(SeO3)4", "space_group": "P-1", "property": "Bader charges", "method": {"name": "r²SCAN+U (U = 1 eV on Cr), with Bader's analysis of the density", "program": "our DFT code", "known_error": "In our tests on over 100 crystals, our DFT code's and VASP's mean charges of an element differed by 0.01 e in the median, and by about 0.3 e at most, in perchlorates, where our DFT code's match a calculation with all the electrons."}, "notes": ["A Bader charge is not an oxidation state: in a salt it's usually smaller, and in an alloy it also counts how the atoms share the space.", "Our own script averages the atoms' charges, and gives any maximum of the density on a bond between two like atoms of a non-metal or metalloid to those atoms.", "The remaining notes are on the crystal's structure and ground state.", "In our tests on oxides, the gap in r²SCAN with a U missed measured ones by 0.5 eV on average, and was about as often too wide as too narrow.", "r²SCAN+U can choose the wrong magnetic order, or give one to a crystal that really has none."], "structure": {"cell": {"a": 5.223, "b": 6.826, "c": 7.732, "alpha": 85.4, "beta": 90.07, "gamma": 85.8}, "sites": [["Ba", "1a", 0, 0, 0], ["Cr", "1b", 0, 0, 0.5], ["Cr", "1e", 0.5, 0.5, 0], ["Se", "2i", 0.0074, 0.449, 0.2567], ["Se", "2i", 0.4812, 0.2076, 0.6691], ["O", "2i", 0.0262, 0.7119, 0.569], ["O", "2i", 0.1708, 0.6404, 0.9046], ["O", "2i", 0.2363, 0.9339, 0.31], ["O", "2i", 0.2741, 0.0274, 0.6701], ["O", "2i", 0.3124, 0.3809, 0.1982], ["O", "2i", 0.4464, 0.2519, 0.8842]], "relaxed_in": "r²SCAN+U (U = 1 eV on Cr)", "starting_structure": "a guess, made by putting other elements into another crystal's structure, and relaxing or resizing it with learned potentials"}, "values": {"mean_charges_e": {"Ba": 1.71, "Cr": 1.95, "Se": 2.07, "O": -1.16}, "mean_basin_volumes_Å3": {"Ba": 24.6, "Cr": 7.8, "Se": 15.5, "O": 14.3}}, "ground_state": {"method": "r²SCAN+U", "program": "our DFT code", "energy_above_hull_meV_per_atom": 0, "magnetic_order": "antiferromagnetic"}, "run_times": {"this_property": ["Our DFT code, r²SCAN+U single point with Bader charges (38 atoms, 72 k-points, spin-polarised): 86 s on 16 vCPUs (AMD EPYC)."]}}